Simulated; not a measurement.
{"formula": "Fe2IrAl3", "space_group": "P4/mmm", "property": "relaxed structure and formation energy", "method": {"name": "r²SCAN", "program": "dft", "known_error": "On magnetic metals in our tests, it missed measured formation enthalpies by 0.08 eV per atom and volumes by 2% on average. Its competing phases and elements may have used any of our builds. Put on one zero, their energies agreed within 0.13 meV per atom in nine of ten, but about one magnetic run in fifty ended in another state."}, "notes": ["A learned potential took the relaxation's first steps, and DFT finished it. No distortion of lower symmetry was looked for, except any that an order of spins or orbitals brings, so the crystal may be unstable against one.", "The values with spin–orbit coupling rest on a further run, with no atom moved and the spins started along c. All the others leave it out.", "The hull is built from a list of measured and predicted phases of these elements, in the same method. Most of those were relaxed by a learned potential and then loosely by DFT, which in a few left the potential's cell as it was.", "In our tests the cohesive energies of 22 transition metals missed by 0.4 eV per atom on average, and a compound carries its elements' errors in proportion.", "The states at the Fermi level are averaged over about 0.1 eV.", "A label such as Al1 counts that element's sites, in the structure's order.", "The formation energy is relative to ferromagnetic bcc Fe, fcc Ir and fcc Al.", "Our list of phases has no other structure of this formula, so none was compared.", "r²SCAN puts the magnetic metals Cr, Fe and Co too low in energy beside many of their compounds, so one that has been made can seem unstable, most of all where that element is among its competing phases. In our tests, the formation energies of CoSb, Co₂P, Zr₂Co, HfCo₂, FeGe, FeSi and Cr₃Si lay about 0.1 to 0.2 eV per atom above measured ones, but those of Pt's alloys with Cr or Fe (CrPt₃, FePt, FePt₃ and Fe₃Pt) lay about as far below.", "r²SCAN can give a metal moments that are too large, or that the real one lacks, and can choose the wrong order."], "caution": "Some of these results are doubtful; see the notes after them.", "values": {"formation_energy_eV_per_atom": -0.47, "energy_above_hull_meV_per_atom": 84, "cohesive_energy_eV_per_atom": 5.01, "band_gap_eV": 0.0, "states_at_fermi_level_per_eV_per_atom": 0.41, "unenhanced_sommerfeld_coefficient_mJ_per_K2_per_mol_of_atoms": 0.97, "density_g_per_cm3": 8.25, "volume_Å3_per_atom": 12.9, "magnetic_order": "antiferromagnetic", "kind_of_order_is_decided_in_this_method": true, "net_moment_μB_per_formula_unit": 0.0, "formation_energy_with_spin_orbit_eV_per_atom": -0.46, "band_gap_with_spin_orbit_eV": 0.0, "states_at_fermi_level_with_spin_orbit_per_eV_per_atom": 0.42, "dimensions_of_bonding": 3, "is_polar": false, "nearest_neighbours_Å": {"Fe–Al": 2.55, "Ir–Al": 2.58}, "neighbours": {"Fe": "8 Al at 2.55 Å and 4 Fe at 2.91 Å", "Ir": "8 Al at 2.58 Å and 4 Ir at 2.91 Å", "Al1": "8 Fe at 2.55 Å and 4 Al at 2.91 Å", "Al2": "4 Fe at 2.55 Å, 4 Ir at 2.58 Å and 4 Al at 2.91 Å"}, "shortest_distances_of_other_pairs_Å": {"Fe–Ir": 3.07}, "lowest_mixture_of_other_formulas": [{"formula": "Fe2Al", "space_group": "P-3m1", "share_of_atoms": 0.5, "formation_energy_eV_per_atom": -0.227, "structure_is_from": "Alexandria"}, {"formula": "IrAl2", "space_group": "Cmcm", "share_of_atoms": 0.5, "formation_energy_eV_per_atom": -0.881, "structure_is_by_analogy": true}], "energy_above_that_mixture_meV_per_atom": 84}, "structure": {"cell": {"a": 2.907, "c": 9.16}, "sites": [["Fe", "2g", 0, 0, 0.3351], ["Ir", "1a", 0, 0, 0], ["Al", "1d", 0.5, 0.5, 0.5], ["Al", "2h", 0.5, 0.5, 0.1696]], "relaxed_in": "r²SCAN", "before_relaxation": {"source": "a calculated one from the Alexandria database", "space_group": "P4/mmm", "cell": {"a": 2.934, "c": 8.692}, "sites": [["Fe", "2g", 0, 0, 0.3414], ["Ir", "1a", 0, 0, 0], ["Al", "1d", 0.5, 0.5, 0.5], ["Al", "2h", 0.5, 0.5, 0.1803]]}}, "notes_on_the_results": {"notes": ["In its magnetic order, a distortion strains the crystal by up to 1.8%, which is averaged out in the structure that is given."]}, "run_times": {"relaxation_and_ground_state": ["The learned potential PET-OMat, first guess at the structure, which DFT may not use (6 atoms): 9 s on 4 vCPUs (AMD EPYC).", "r²SCAN single point, 35 runs: from 5 s (6 atoms, 484 k-points, spin-polarised, light settings) to 22 s (12 atoms, 256 k-points, spin-polarised, light settings) on 4 vCPUs (AMD EPYC), summing to 6.2 min.", "r²SCAN single point, 4 runs (spin-polarised): from 12 s (12 atoms, 576 k-points) to 24 s (24 atoms, 108 k-points, light settings) on 16 vCPUs (AMD EPYC), summing to 67 s.", "r²SCAN relaxation (6 atoms, 486 k-points, spin-polarised, 6 steps): 14 s on 4 vCPUs (AMD EPYC).", "r²SCAN relaxation, 12 runs (spin-polarised): from 7 s (6 atoms, 486 k-points, 5 steps) to 97 s (24 atoms, 160 k-points, 10 steps) on 16 vCPUs (AMD EPYC), summing to 4.4 min.", "r²SCAN single point, 3 runs (12 atoms, spin-polarised, light settings): from 8 s (243 k-points) to 14 s (200 k-points) on 4 vCPUs (AMD EPYC), summing to 33 s.", "r²SCAN single point with band energies (12 atoms, 576 k-points, bands at 252 k-points, spin-polarised): 33 s on 16 vCPUs (AMD EPYC).", "r²SCAN single point with density of states (12 atoms, 150 k-points, 1,200-point k-mesh for the density of states, spin-polarised): 15 s on 16 vCPUs (AMD EPYC).", "r²SCAN+SOC single point with density of states (12 atoms, 150 k-points, 1,200-point k-mesh for the density of states): 49 s on 16 vCPUs (AMD EPYC).", "Together these used 2.4 vCPU-hours."]}}